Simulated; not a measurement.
{"material": "amorphous C₅₁H₃₁Si₁₈ at 1.798 g/cm³", "family": "covalent amorphous films", "design": {"base": "C", "second": "H", "second_percent": 31, "third": "Si", "third_percent": 18, "fourth": null, "fourth_percent": 0, "packing": 73}, "nominal_atomic_percent": {"C": 51.0, "H": 31.0, "Si": 18.0}, "method": "One cell of this glass, which learned potentials quenched from the melt and DFT then relaxed. One cell's values scatter about the glass's. Springs hindered gas molecules from forming while it was hot, and where there is Si they also hinder any O from bonding to C or H. The density is an input. So fast a quench leaves far more dangling bonds than a real film has, and the composition may really crystallise or unmix. VASP then calculated the cells in r²SCAN+rVV10 at one k-point, without spin. A cell counts as relaxed if no force is over 0.15 eV/Å. A learned potential proposes how the ions follow a strain or a field, and directions in which it slides are pinned. That can leave one cell's modulus a fifth too high. The moduli are Voigt's averages, an upper bound. Neighbours are counted within 0.4 Å of the sum of their covalent radii but not across four-membered rings, and their means are over the atoms other than hydrogen. The mean bond length averages each kind of bond's median, and leaves out bonds to hydrogen. The formation energy is from the elements' crystals and molecules, whose runs had their own cutoff and k-meshes, with no correction. The electrons' responses are plain r²SCAN's. The spectrum is of independent electrons on a finer mesh, with the empty bands raised by HSE06's shift. The index is at 633 nm, from ε∞ in a finite field, with that spectrum's dispersion. A defect's absorption can pull a cell's index below √ε∞.", "check_against_measurements": {"summary": "Against measurements on deposited films, at their measured densities, this method's mean error, and its root-mean-square error in a change, were: Young's modulus 15% high and 31% (9 cases, and 4 with no value); index 31% high and 76% (10 cases, and 7 with no value); dielectric constant κ 4% low and 23% (13 cases, and 1 with no value). Over amorphous materials of all sorts, they were 1% high and 2% for 50 bond lengths, and 1% high and 13% for 53 coordination numbers. The index did no better than predicting no change. No formation energy or thermal conductivity was compared.", "properties": {"Young's modulus": {"bar": "missed, with an error in a change of 31%, against a bar of 22% and 143% for predicting no change", "least_change_taken_as_resolved": "37%"}, "dielectric constant κ": {"bar": "missed, with an error in a change of 23%, against a bar of 15% and 40% for predicting no change", "least_change_taken_as_resolved": "27%"}, "mean bond length": {"bar": "missed, with an error in a change of 2.7% among films, against a bar of 2% and 22% for predicting no change", "least_change_taken_as_resolved": "4%"}, "mean coordination number": {"bar": "missed, with an error in a change of 13% (15% among films), against a bar of 10% and 69% for predicting no change", "least_change_taken_as_resolved": "17%"}}, "failed": {"refractive index": "an error in a change of 76%, against a bar of 3.5% and 18% for predicting no change"}}, "atoms_in_the_cell": {"C": 66, "H": 40, "Si": 23}, "density_g_per_cm3": 1.798, "youngs_modulus_gpa": 83.554, "mean_coordination": 3.483, "mean_bond_length_angstrom": 1.742, "formation_energy_ev_per_atom": 0.256, "pressure_gpa": -0.53, "bulk_modulus_gpa": 61.883, "shear_modulus_gpa": 32.767, "failures": [], "structure_from_the_learned_potential": {"cubic_cell_side_angstrom": 11.095, "positions_angstrom": {"C": [[0.637, 8.164, 6.639], [8.308, 6.852, 7.182], [3.366, 1.66, 1.017], [5.595, 10.27, 8.31], [3.786, 1.594, 6.49], [10.211, 10.989, 10.247], [6.975, 0.584, 3.445], [9.365, 7.929, 7.144], [10.556, 0.884, 6.011], [4.212, 8.459, 5.407], [7.903, 4.332, 2.923], [4.04, 2.903, 7.022], [7.592, 0.284, 1.036], [8.009, 1.983, 9.227], [7.472, 4.677, 4.138], [0.282, 3.134, 1.846], [1.234, 2.148, 9.086], [1.349, 4.752, 0.173], [11.062, 1.839, 3.69], [1.388, 2.006, 3.519], [5.32, 2.708, 10.894], [1.111, 6.238, 0.594], [2.824, 7.361, 3.749], [6.385, 1.433, 4.555], [4.118, 7.771, 4.228], [7.583, 1.08, 2.347], [1.382, 6.487, 2.021], [5.103, 6.961, 2.164], [2.443, 2.022, 4.465], [4.73, 0.491, 6.425], [1.539, 2.716, 2.268], [3.126, 3.92, 7.015], [10.289, 7.104, 9.511], [4.685, 1.615, 0.36], [5.688, 0.435, 5.405], [10.41, 6.994, 5.007], [6.693, 10.218, 3.718], [0.596, 8.55, 8.064], [5.246, 7.486, 3.389], [5.44, 9.19, 5.924], [0.355, 6.367, 2.917], [5.974, 10.251, 5.005], [10.357, 0.864, 4.58], [0.457, 6.895, 4.202], [3.161, 5.318, 7.554], [8.602, 2.828, 0.437], [3.847, 5.057, 1.311], [2.641, 2.821, 1.345], [3.806, 6.587, 1.537], [2.675, 1.299, 5.614], [10.64, 0.761, 7.218], [2.741, 4.18, 0.67], [10.373, 2.556, 2.693], [6.989, 7.158, 6.781], [1.692, 7.466, 4.6], [10.497, 7.651, 6.202], [4.696, 10.178, 7.067], [3.049, 8.728, 6.211], [0.216, 3.785, 0.516], [1.782, 8.117, 5.85], [7.497, 1.419, 7.924], [3.271, 9.636, 7.229], [10.175, 8.301, 8.526], [8.701, 5.493, 7.597], [2.658, 6.882, 2.449], [6.702, 8.437, 6.302]], "H": [[8.959, 9.868, 5.138], [5.201, 11.05, 8.966], [0.608, 3.034, 9.0], [10.515, 5.916, 2.616], [4.988, 3.045, 7.535], [10.636, 10.952, 4.233], [7.344, 3.963, 4.947], [2.183, 3.674, 6.536], [4.274, 4.575, 2.189], [7.929, 4.747, 7.407], [1.856, 6.779, 11.091], [1.17, 7.757, 8.572], [4.982, 10.771, 1.952], [0.295, 2.945, 10.915], [2.121, 5.625, 7.708], [5.491, 6.267, 8.603], [7.154, 1.948, 5.148], [9.282, 0.941, 4.383], [9.473, 6.579, 4.654], [8.119, 1.747, 7.094], [6.472, 1.726, 7.728], [5.987, 6.717, 1.593], [5.495, 9.298, 8.855], [0.049, 6.493, 9.179], [6.241, 7.686, 3.768], [3.203, 2.768, 4.235], [1.921, 2.155, 8.241], [7.223, 5.703, 4.397], [3.527, 6.009, 6.78], [5.74, 2.219, 4.151], [7.941, 10.353, 1.228], [2.154, 0.362, 5.752], [1.834, 2.186, 9.992], [7.623, 9.635, 3.693], [6.082, 9.743, 2.947], [6.254, 6.364, 6.819], [8.906, 2.583, 9.004], [1.388, 4.772, 10.174], [9.648, 5.18, 7.145], [2.604, 10.414, 2.55]], "Si": [[1.878, 9.942, 8.481], [7.082, 3.117, 10.423], [5.668, 8.946, 10.861], [7.768, 8.082, 10.789], [8.258, 5.597, 1.561], [2.403, 0.0, 1.254], [4.179, 5.843, 9.122], [9.097, 9.628, 9.442], [8.537, 2.692, 2.25], [4.389, 4.293, 10.784], [8.305, 9.355, 6.348], [3.82, 7.556, 10.87], [0.311, 9.989, 0.362], [8.886, 7.834, 1.741], [7.463, 10.651, 8.03], [10.71, 7.483, 0.256], [8.974, 5.766, 9.463], [2.561, 9.544, 10.639], [8.749, 1.109, 10.791], [5.695, 0.022, 0.705], [6.968, 5.581, 10.666], [0.301, 0.557, 8.86], [9.59, 4.342, 0.088]]}}, "structure_relaxed_by_dft": {"cubic_cell_side_angstrom": 11.095, "positions_angstrom": {"C": [[0.619, 8.165, 6.65], [8.286, 6.833, 7.156], [3.324, 1.656, 1.034], [5.605, 10.236, 8.335], [3.823, 1.554, 6.314], [10.208, 11.026, 10.266], [7.007, 0.594, 3.486], [9.35, 7.942, 7.159], [10.513, 0.878, 6.016], [4.192, 8.475, 5.417], [7.841, 4.358, 2.962], [4.198, 2.937, 6.587], [7.567, 0.323, 1.042], [8.008, 2.041, 9.245], [7.399, 4.711, 4.181], [0.238, 3.131, 1.849], [1.261, 2.172, 9.098], [1.304, 4.754, 0.172], [11.005, 1.782, 3.667], [1.331, 1.977, 3.507], [5.288, 2.726, 10.89], [1.068, 6.237, 0.61], [2.794, 7.375, 3.746], [6.54, 1.437, 4.666], [4.09, 7.813, 4.22], [7.557, 1.104, 2.371], [1.347, 6.461, 2.043], [5.064, 6.965, 2.155], [2.344, 2.019, 4.478], [4.781, 0.472, 6.45], [1.493, 2.734, 2.275], [3.263, 3.884, 6.912], [10.278, 7.139, 9.531], [4.661, 1.629, 0.364], [5.847, 0.435, 5.529], [10.401, 6.938, 5.047], [6.686, 10.231, 3.729], [0.584, 8.56, 8.077], [5.209, 7.524, 3.373], [5.426, 9.184, 5.938], [0.337, 6.314, 2.951], [6.012, 10.244, 5.051], [10.339, 0.795, 4.581], [0.447, 6.852, 4.237], [3.426, 5.315, 7.3], [8.55, 2.877, 0.47], [3.815, 5.054, 1.311], [2.589, 2.816, 1.345], [3.769, 6.588, 1.534], [2.622, 1.258, 5.614], [10.611, 0.805, 7.232], [2.698, 4.173, 0.648], [10.319, 2.522, 2.693], [6.991, 7.118, 6.699], [1.672, 7.463, 4.612], [10.48, 7.638, 6.222], [4.67, 10.198, 7.092], [3.03, 8.743, 6.233], [0.158, 3.797, 0.525], [1.761, 8.128, 5.858], [7.483, 1.468, 7.954], [3.244, 9.656, 7.252], [10.153, 8.314, 8.529], [8.665, 5.496, 7.653], [2.628, 6.883, 2.453], [6.672, 8.444, 6.341]], "H": [[8.913, 9.784, 5.137], [5.184, 10.944, 9.062], [0.68, 3.091, 8.967], [10.498, 5.848, 2.658], [5.258, 3.175, 6.675], [10.675, 10.882, 4.279], [7.282, 4.007, 5.005], [2.232, 3.542, 6.899], [4.238, 4.572, 2.198], [7.89, 4.741, 7.491], [1.819, 6.802, 0.024], [1.154, 7.751, 8.571], [4.987, 10.733, 1.96], [0.194, 2.975, 10.895], [2.464, 5.824, 7.179], [5.567, 6.263, 8.646], [7.361, 1.923, 5.212], [9.264, 0.801, 4.363], [9.471, 6.489, 4.709], [8.101, 1.787, 7.112], [6.458, 1.797, 7.768], [5.952, 6.672, 1.609], [5.562, 9.2, 8.758], [0.041, 6.51, 9.215], [6.211, 7.723, 3.742], [3.113, 2.759, 4.246], [1.978, 2.112, 8.273], [7.143, 5.741, 4.424], [4.136, 5.827, 6.638], [5.876, 2.242, 4.327], [7.923, 10.388, 1.211], [2.159, 0.281, 5.731], [1.841, 2.217, 10.021], [7.608, 9.634, 3.671], [6.034, 9.795, 2.967], [6.269, 6.301, 6.674], [8.908, 2.65, 9.037], [1.332, 4.771, 10.168], [9.615, 5.15, 7.222], [2.646, 10.312, 2.559]], "Si": [[1.831, 9.968, 8.497], [7.06, 3.157, 10.446], [5.671, 8.942, 10.87], [7.779, 8.054, 10.788], [8.204, 5.624, 1.61], [2.42, 11.062, 1.291], [4.207, 5.83, 9.065], [9.095, 9.655, 9.461], [8.49, 2.726, 2.293], [4.32, 4.295, 10.771], [8.278, 9.367, 6.404], [3.792, 7.529, 10.831], [0.323, 10.002, 0.387], [8.859, 7.858, 1.78], [7.455, 10.701, 8.054], [10.683, 7.509, 0.285], [8.965, 5.777, 9.518], [2.553, 9.524, 10.639], [8.73, 1.157, 10.806], [5.681, 0.048, 0.714], [6.856, 5.629, 10.745], [0.282, 0.603, 8.87], [9.545, 4.399, 0.173]]}}, "run_times": ["melt and quenches on learned NEPs in LAMMPS, and an anneal on PET-MAD-S 1.6, 6 runs (128 to 130 atoms): 7,028 to 9,082 s each on 4 vCPUs (AMD EPYC).", "r²SCAN+rVV10 relaxation in VASP, 5 runs (128 to 130 atoms): 439 to 4,230 s each on 16 vCPUs (AMD EPYC, Intel Xeon).", "r²SCAN response to a field in VASP, with no result, 3 runs: 76 to 613 s each on 16 vCPUs (AMD EPYC, Intel Xeon).", "r²SCAN+rVV10 elastic constants in VASP, 5 runs (128 to 130 atoms): 826 to 2,808 s each on 16 vCPUs (AMD EPYC, Intel Xeon).", "HSE06 levels in VASP, 4 runs (128 to 130 atoms): 114 to 703 s each on 16 vCPUs (AMD EPYC).", "r²SCAN optical spectrum in VASP, 4 runs (128 to 130 atoms): 326 to 784 s each on 16 vCPUs (AMD EPYC, Intel Xeon).", "r²SCAN response to a field in VASP (130 atoms): 1,872 s on 16 vCPUs (Intel Xeon).", "r²SCAN response to a field in VASP (again, by damped steps, as the Born charges had missed their sum rule) (130 atoms): 12,371 s on 16 vCPUs (AMD EPYC).", "r²SCAN+rVV10 force constants in VASP (130 atoms): 831 s on 16 vCPUs (AMD EPYC)."]}